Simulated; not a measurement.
{"material": "amorphous SiO₂/largely crystalline HfO₂ with an oxide layer of 50% V and 50% Y", "family": "dipole layers between amorphous silica and largely crystalline hafnia", "design": {"dopant": "V", "codopant": "Y", "share": 50}, "added_cations_1e14_per_cm2": {"V": 3.63, "Y": 3.63}, "method": "Learned potentials made this structure. NEP89 quenched the two films, and PET-MAD relaxed them, and then, with every mass set to 25 u, melted the middle of the stack at 5000 K, held it at 3200 K for 4.5 ps, cooled it to 1400 K in 9 ps and then to 100 K, and relaxed it. r²SCAN at 500 eV (PAW, Γ point, dipole correction) then relaxed it for up to 12 steps, towards 0.12 eV/Å. Atoms tagged 0 stayed where the potentials put them, and those tagged 2 moved as one body. The undoped stacks' and crystalline oxides' values were calculated beforehand in the DFT code, with the same PAW files. A threshold shift is the vacuum step of a blank, which is the same stack with a layer of HfO₂, less this stack's.", "check_against_measurements": "This method missed its check: for six elements, differences between mean shifts were 0.32 V off, where 0.25 was allowed and predicting no change gives 0.44. That supports a large change's direction, and not its size. The other quantities are unchecked. No measured shift was compared for V. Measured with Y alone, in other stacks: −0.14 V for 0.1 nm of its oxide, and −0.22 V for 0.7 nm (Zheng et al., IEEE Transactions on Electron Devices, 2022).", "limits": "There is no silicon channel, gate metal or fixed charge, and the layer was put at the interface by hand. The potentials have no explicit long-range electrostatics. PET-MAD's energies favour large dipoles more than r²SCAN's do, so it probably exaggerates differences between layers. The slab's free faces can set its gap. The melt's height is fixed by an assumed volume for each oxide, which the added thickness mostly repeats.", "note": "This is one small glass. Its step scatters from glass to glass by 0.6 to 1.2 V, depending on the layer, so only the mean of many is a prediction. A state's shares are as the DFT code divides it among the atoms, and another division would give other shares.", "zero_of_the_shifts": "The blank only adds HfO₂ to HfO₂, which should shift nothing, yet its vacuum step lies 0.26 ± 0.05 V from that of the stack with no layer, for an unknown cause. So the zero of these shifts is unsure by about that much, and those from the blank were mostly more negative than the measured ones. This layer's mean shift is negative from the blank and positive from the stack with no layer, so the calculation doesn't show which way it moves a threshold.", "threshold_shift_of_all_cells_V": {"mean": -0.261, "standard_error": 0.068, "cells": 127, "mean_from_the_stack_with_no_layer": 0.007}, "r2SCAN": {"vacuum_step_hafnia_less_silica_eV": -1.43, "slab_gap_eV": 2.379, "highest_filled_state_shares": {"O": 0.95, "Si": 0.04, "Hf": 0.0, "Y": 0.01, "V": 0.0}, "lowest_empty_state_shares": {"O": 0.24, "Si": 0.02, "Hf": 0.0, "Y": 0.0, "V": 0.73}, "threshold_shift_V": 0.034, "largest_force_left_eV_per_angstrom": 0.115, "dopants": {"V": {"effective_coordination_number": 3.84, "oxygen_bond_angstrom": 1.719, "share_of_its_oxygens_on_Si": 0.38, "share_of_its_oxygens_on_Hf": 0.44}, "Y": {"effective_coordination_number": 5.61, "oxygen_bond_angstrom": 2.263, "share_of_its_oxygens_on_Si": 0.2, "share_of_its_oxygens_on_Hf": 0.7}}, "Si_O_Si_bridges": 43, "oxygens_on_one_Si": 10, "O_O_bonds": 0}, "structure_from_the_learned_potentials": {"cell_angstrom": [10.5, 10.5, 30.0], "elements": "O O Si O Si O O O O O Si Si O O O O O O O Si O O Si O O O O O Si O O O O Si O Si O Si O O Si O O O Si O O O Si O Si Si Si Si Si O O O O O O O O O Si Si Si Si O Si O Si O O O Hf O O O O O O O Hf Hf O O O O O Hf Hf O O O O O O Hf Hf O O Hf O Hf O O Hf Hf O Hf Hf O O Hf O Hf O O Hf O O O O O O Hf O Hf O O Hf O O O Hf O Hf Hf O O Hf Hf O Y O V O O O O V O O Y Y V O O O O V O O O Y O O", "tags": "111011001000011111000100110010101011101010011011010000000011000001111111212212121112222111212211112111111221122112221222212122221122111211222112111111111111111111111111", "positions_angstrom": [[0.649, 1.27, 12.75], [10.133, 4.816, 9.648], [2.323, 0.354, 9.566], [2.556, 7.418, 8.849], [0.803, 2.076, 11.404], [6.578, 10.432, 14.338], [2.048, 0.667, 8.022], [3.734, 3.728, 6.089], [1.416, 9.586, 9.99], [0.396, 8.59, 7.805], [4.088, 7.032, 8.499], [5.14, 9.681, 6.97], [4.251, 5.845, 7.412], [2.846, 10.133, 12.539], [4.045, 8.223, 11.477], [9.545, 7.652, 15.481], [0.068, 7.432, 9.931], [0.567, 5.901, 11.827], [7.866, 5.01, 7.7], [4.957, 4.532, 6.773], [5.914, 10.472, 8.172], [8.239, 0.016, 9.456], [1.022, 4.642, 8.663], [4.654, 8.32, 7.709], [7.622, 1.923, 11.102], [6.612, 8.563, 10.251], [7.579, 8.41, 8.0], [7.849, 2.363, 8.439], [8.167, 3.418, 14.198], [9.134, 9.117, 5.928], [10.314, 10.494, 15.604], [1.551, 3.405, 7.751], [7.033, 4.23, 10.126], [1.189, 8.236, 9.153], [7.257, 8.559, 12.677], [9.96, 6.146, 10.644], [5.953, 6.504, 11.95], [7.139, 3.821, 8.519], [2.26, 3.598, 15.712], [9.204, 5.132, 5.557], [1.875, 5.004, 11.413], [6.347, 9.361, 5.894], [3.873, 10.435, 6.297], [2.151, 4.918, 9.787], [7.14, 7.533, 11.429], [7.524, 7.031, 5.813], [7.967, 4.053, 12.695], [2.034, 1.642, 10.44], [2.306, 0.413, 6.439], [3.829, 10.382, 9.974], [7.704, 5.474, 6.151], [7.001, 9.549, 8.995], [0.225, 5.644, 5.944], [2.143, 3.384, 6.209], [7.676, 8.526, 6.375], [5.615, 3.677, 7.99], [6.231, 4.824, 5.745], [2.024, 1.841, 5.705], [4.758, 6.408, 9.791], [10.029, 1.963, 10.294], [0.423, 7.21, 5.488], [0.58, 5.734, 7.538], [1.295, 9.807, 5.773], [1.266, 4.502, 5.38], [0.193, 8.676, 6.213], [4.451, 6.658, 11.355], [7.037, 3.382, 11.513], [8.513, 1.578, 9.79], [8.466, 6.638, 11.104], [6.29, 8.896, 13.938], [5.351, 0.15, 12.086], [4.093, 9.845, 11.474], [9.186, 6.876, 22.786], [4.646, 8.733, 14.057], [7.436, 9.629, 24.559], [5.689, 8.34, 24.179], [4.0, 0.208, 20.966], [2.191, 4.356, 22.596], [0.623, 8.252, 20.308], [3.94, 1.946, 24.618], [9.161, 5.247, 18.82], [4.244, 1.63, 14.075], [3.278, 5.688, 11.947], [9.193, 3.098, 24.184], [0.438, 0.512, 23.085], [5.694, 4.348, 22.599], [0.442, 1.946, 24.613], [8.845, 2.742, 19.3], [0.375, 0.219, 20.972], [7.729, 2.121, 17.136], [9.187, 8.341, 24.178], [9.211, 9.299, 20.446], [3.934, 9.63, 24.553], [7.438, 7.189, 24.606], [3.804, 3.08, 20.721], [6.06, 2.597, 19.509], [2.548, 3.377, 18.46], [3.694, 8.287, 20.1], [7.438, 5.757, 23.079], [9.059, 3.771, 17.226], [7.37, 8.186, 20.75], [2.17, 5.954, 19.252], [5.627, 9.309, 20.374], [0.63, 3.07, 20.465], [2.149, 9.56, 20.478], [3.935, 7.191, 24.605], [3.938, 4.386, 24.551], [2.208, 4.317, 20.462], [0.676, 8.742, 15.781], [0.434, 9.632, 24.55], [3.937, 5.759, 23.079], [7.388, 6.696, 19.282], [7.469, 5.243, 20.898], [7.442, 1.944, 24.62], [3.939, 0.512, 23.091], [0.44, 4.387, 24.547], [4.114, 6.588, 18.946], [5.692, 9.599, 22.601], [2.189, 6.879, 22.781], [5.693, 3.094, 24.186], [2.191, 1.626, 22.797], [7.439, 0.268, 20.895], [5.688, 6.873, 22.789], [4.032, 5.612, 20.891], [2.186, 9.602, 22.595], [9.19, 4.351, 22.596], [2.191, 3.098, 24.182], [5.691, 1.623, 22.804], [7.427, 1.213, 18.978], [2.211, 0.316, 18.913], [9.189, 1.627, 22.8], [7.44, 0.509, 23.092], [0.35, 5.57, 20.917], [5.749, 7.848, 18.859], [8.359, 4.42, 15.45], [2.187, 8.343, 24.175], [9.15, 0.062, 18.886], [5.552, 4.16, 20.558], [0.437, 5.761, 23.074], [7.443, 4.385, 24.554], [9.182, 9.602, 22.599], [9.392, 4.183, 20.559], [0.329, 6.762, 18.833], [0.439, 7.191, 24.601], [8.224, 0.744, 15.552], [6.877, 2.392, 14.384], [2.229, 4.522, 17.089], [2.411, 10.268, 15.301], [7.572, 6.528, 17.224], [5.605, 2.958, 12.193], [1.1, 8.075, 17.535], [7.947, 7.785, 16.175], [3.469, 5.736, 17.106], [1.398, 3.544, 11.912], [0.356, 1.478, 18.964], [4.024, 1.558, 19.178], [5.616, 1.529, 13.306], [9.371, 2.349, 14.393], [9.079, 7.807, 19.002], [6.712, 7.709, 14.962], [1.882, 8.041, 14.227], [2.994, 9.296, 14.049], [5.711, 0.087, 18.809], [0.006, 2.505, 16.997], [0.609, 5.194, 17.231], [0.955, 1.788, 14.826], [7.808, 9.325, 16.773], [5.702, 5.324, 18.943]]}, "structure_after_r2SCAN": {"cell_angstrom": [10.5, 10.5, 30.0], "elements": "O O Si O Si O O O O O Si Si O O O O O O O Si O O Si O O O O O Si O O O O Si O Si O Si O O Si O O O Si O O O Si O Si Si Si Si Si O O O O O O O O O Si Si Si Si O Si O Si O O O Hf O O O O O O O Hf Hf O O O O O Hf Hf O O O O O O Hf Hf O O Hf O Hf O O Hf Hf O Hf Hf O O Hf O Hf O O Hf O O O O O O Hf O Hf O O Hf O O O Hf O Hf Hf O O Hf Hf O Y O V O O O O V O O Y Y V O O O O V O O O Y O O", "tags": "111011001000011111000100110010101011101010011011010000000011000001111111212212121112222111212211112111111221122112221222212122221122111211222112111111111111111111111111", "positions_angstrom": [[0.619, 1.274, 12.756], [10.131, 4.812, 9.648], [2.32, 0.35, 9.567], [2.556, 7.418, 8.849], [0.796, 2.069, 11.403], [6.52, 10.439, 14.339], [2.048, 0.667, 8.022], [3.734, 3.728, 6.089], [1.409, 9.586, 9.991], [0.396, 8.59, 7.805], [4.088, 7.032, 8.499], [5.14, 9.681, 6.97], [4.251, 5.845, 7.412], [2.815, 10.113, 12.503], [4.038, 8.208, 11.463], [9.454, 7.698, 15.461], [0.08, 7.42, 9.933], [0.564, 5.886, 11.83], [7.866, 5.01, 7.7], [4.957, 4.532, 6.773], [5.914, 10.472, 8.172], [8.234, 0.017, 9.458], [1.022, 4.642, 8.663], [4.654, 8.32, 7.709], [7.64, 1.93, 11.108], [6.617, 8.562, 10.252], [7.579, 8.41, 8.0], [7.849, 2.363, 8.439], [8.088, 3.435, 14.218], [9.134, 9.117, 5.928], [10.256, 10.532, 15.618], [1.551, 3.405, 7.751], [7.026, 4.226, 10.126], [1.189, 8.236, 9.153], [7.222, 8.555, 12.692], [9.96, 6.142, 10.645], [5.951, 6.498, 11.945], [7.139, 3.821, 8.519], [2.182, 3.583, 15.758], [9.204, 5.132, 5.557], [1.875, 4.994, 11.413], [6.347, 9.361, 5.894], [3.873, 10.435, 6.297], [2.146, 4.92, 9.787], [7.137, 7.533, 11.434], [7.524, 7.031, 5.813], [7.906, 4.066, 12.712], [2.034, 1.631, 10.45], [2.306, 0.413, 6.439], [3.824, 10.371, 9.962], [7.704, 5.474, 6.151], [7.001, 9.549, 8.995], [0.225, 5.644, 5.944], [2.143, 3.384, 6.209], [7.676, 8.526, 6.375], [5.615, 3.677, 7.99], [6.231, 4.824, 5.745], [2.024, 1.841, 5.705], [4.762, 6.401, 9.787], [10.036, 1.957, 10.279], [0.423, 7.21, 5.488], [0.58, 5.734, 7.538], [1.295, 9.807, 5.773], [1.266, 4.502, 5.38], [0.193, 8.676, 6.213], [4.451, 6.646, 11.349], [7.022, 3.375, 11.511], [8.516, 1.578, 9.788], [8.472, 6.647, 11.118], [6.23, 8.905, 13.93], [5.34, 0.131, 12.075], [4.081, 9.828, 11.462], [9.118, 6.906, 22.837], [4.588, 8.724, 14.024], [7.369, 9.659, 24.611], [5.621, 8.37, 24.231], [3.938, 0.248, 21.017], [2.123, 4.386, 22.647], [0.575, 8.304, 20.302], [3.872, 1.976, 24.67], [9.091, 5.285, 18.856], [4.197, 1.618, 14.041], [3.28, 5.676, 11.941], [9.125, 3.128, 24.235], [0.37, 0.542, 23.136], [5.626, 4.378, 22.65], [0.374, 1.976, 24.664], [8.772, 2.783, 19.344], [0.313, 0.259, 21.02], [7.637, 2.125, 17.174], [9.119, 8.371, 24.229], [9.161, 9.347, 20.489], [3.866, 9.66, 24.605], [7.37, 7.219, 24.658], [3.737, 3.135, 20.753], [6.016, 2.63, 19.599], [2.408, 3.385, 18.524], [3.624, 8.328, 20.145], [7.37, 5.787, 23.131], [8.946, 3.783, 17.277], [7.306, 8.233, 20.796], [2.09, 6.004, 19.31], [5.556, 9.348, 20.425], [0.544, 3.118, 20.528], [2.089, 9.607, 20.532], [3.868, 7.221, 24.657], [3.87, 4.416, 24.603], [2.126, 4.358, 20.506], [0.599, 8.768, 15.742], [0.366, 9.662, 24.602], [3.869, 5.789, 23.131], [7.32, 6.752, 19.333], [7.401, 5.294, 20.952], [7.374, 1.974, 24.672], [3.871, 0.542, 23.143], [0.372, 4.417, 24.598], [4.04, 6.623, 18.998], [5.624, 9.629, 22.652], [2.121, 6.909, 22.833], [5.625, 3.124, 24.238], [2.123, 1.656, 22.849], [7.384, 0.308, 20.944], [5.62, 6.903, 22.841], [3.961, 5.654, 20.939], [2.118, 9.632, 22.647], [9.123, 4.381, 22.648], [2.123, 3.128, 24.233], [5.624, 1.653, 22.856], [7.367, 1.244, 19.034], [2.156, 0.366, 18.971], [9.121, 1.657, 22.851], [7.372, 0.54, 23.144], [0.268, 5.613, 20.974], [5.676, 7.887, 18.911], [8.264, 4.419, 15.49], [2.119, 8.373, 24.226], [9.101, 0.107, 18.932], [5.489, 4.207, 20.61], [0.37, 5.791, 23.125], [7.375, 4.415, 24.606], [9.114, 9.632, 22.65], [9.317, 4.238, 20.606], [0.261, 6.809, 18.837], [0.371, 7.221, 24.653], [8.159, 0.766, 15.574], [6.81, 2.399, 14.401], [2.142, 4.52, 17.133], [2.355, 10.276, 15.251], [7.517, 6.58, 17.266], [5.586, 2.924, 12.167], [1.012, 8.094, 17.497], [7.875, 7.821, 16.194], [3.399, 5.712, 17.169], [1.399, 3.535, 11.909], [0.304, 1.535, 19.008], [3.967, 1.599, 19.232], [5.582, 1.513, 13.3], [9.303, 2.375, 14.389], [9.015, 7.848, 19.057], [6.642, 7.737, 14.983], [1.786, 8.049, 14.189], [2.93, 9.285, 14.017], [5.649, 0.124, 18.866], [-0.109, 2.537, 17.021], [0.545, 5.229, 17.26], [0.874, 1.83, 14.831], [7.735, 9.362, 16.795], [5.631, 5.366, 18.994]]}, "run_times": ["melt and quench of 2 cells with the learned potential PET-MAD, 64 runs (168 atoms): 2,280 to 5,525 s each on 4 vCPUs (AMD EPYC, Intel Xeon).", "r²SCAN relaxation, 128 runs (168 atoms): 89 to 735 s each on 16 vCPUs (AMD EPYC, Intel Xeon).", "HSE06 single point, 4 runs (168 atoms): 454 to 712 s each on 16 vCPUs (AMD EPYC)."]}